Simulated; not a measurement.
{"title": "C₂H₅* → C₂H₅(g), at a surface N atom on otherwise H-covered InN(000-1)", "sort": "desorption of a radical", "process": "epitaxy on InN from the vapour, or its doping, pretreatment or contamination", "equation": "C₂H₅* → C₂H₅(g)", "surface": "H-covered InN(000-1): the face that ends in N. Three top atoms in four bear H, except at the reacting site. The site is two neighbouring top atoms (N and N), of which the first bears C₂H₅ and the second H. The step takes place at the first of those two atoms. In the equation, * marks a group on the surface.", "series": [{"series": "desorption of a radical, as the crystal changes (reaction: C₂H₅* → C₂H₅(g); face: (000-1); cover of the other sites: H; other atom's group: H; at a surface N atom, with one top atom in four uncovered)", "what_changes": "the crystal", "here": "InN"}, {"series": "desorption of a radical, as the reaction changes (crystal: InN; face: (000-1); cover of the other sites: H; other atom's group: H; at a surface N atom, with one top atom in four uncovered)", "what_changes": "the reaction", "here": "C₂H₅* → C₂H₅(g)"}, {"series": "desorption of a radical, as the face changes (reaction: C₂H₅* → C₂H₅(g); crystal: InN; cover of the other sites: H; other atom's group: H)", "what_changes": "the face", "here": "(000-1), at a surface N atom, with one top atom in four uncovered"}], "method": {"slab": "The slab has 8 atomic layers, and was built at the bulk's r²SCAN+rVV10 lattice constants. Its lowest two layers are held, as is the underside's ending of H on three dangling bonds in four and NH₃ on the fourth. The top's reconstruction and cover were chosen, and weren't tested against others. For this record DFT relaxed all but the 45 held atoms of the slab's 132 (In₄₈C₂H₃₁N₅₁), in a periodic cell of 12.25 by 12.25 Å at 120° (1.30 nm²) that is 27.5 Å high.", "dft": "Plane-wave PAW DFT in our DFT code, with a cutoff of 510 eV (around which the plane waves fade out), a 2×2 mesh of k-points shifted from Γ by 0.5 and 0.5 of a step, Gaussian smearing of 0.02 eV and a dipole correction. Each gas is one molecule in a box, at the same cutoff. Structures were converged on r²SCAN+rVV10's own forces, to 0.03 eV/Å unless a doubt says otherwise, by our optimiser, in which a learned potential only chooses the next point. Each energy is then a single point with a search for lower electronic states, magnetic ones included. The values in HSE06-D3(BJ), rev-vdW-DF2, RPBE and ωB97M-V are such single points on r²SCAN+rVV10's structures, and not those methods' own minima or saddles. RPBE has no dispersion term, so can put a state that dispersion binds, as it does a large adsorbed molecule, far too high.", "search": "Where a state's sites or forms were searched, that was done with the potential PET-MAD (PET-MAD-S 1.6, learned from r²SCAN without spin), with D3(BJ) added. DFT relaxed the lowest few, and its lowest is given, passing over any that were seen to have split or swapped atoms. A lower form may exist."}, "known_errors": ["Too few measurements were found to check this sort of step. Against the measured barrier to methyl's desorption from GaAs(001), whose face and coverage needn't be ours, r²SCAN+rVV10 was 0.37 eV too low (19% of its size). On the same structures the error was 0.26 eV (13%) in HSE06-D3(BJ), 0.36 eV (18%) in rev-vdW-DF2, 0.74 eV (38%) in RPBE.", "On our structures, mostly of non-metals, VASP's single points repeated 133 of r²SCAN+rVV10's barriers to 0.008 eV on average (1% of their mean size), and 159 reaction energies to 0.012 eV (1%). A finer k-mesh moved such values by under 0.01 eV on average (under 1%), and by 0.17 eV at most.", "Energies are electronic ones, extrapolated to no smearing, with no zero-point, thermal or entropy terms and no spin–orbit coupling. They hold for this slab and coverage, and the slab's size wasn't varied for this case."], "values": [{"quantity": "desorption energy", "definition": "The energy that it takes to break the N–C bond and carry the radical to the gas, with the surface relaxed before and after. No path between the two was calculated.", "eV": {"r²SCAN+rVV10": 3.56, "HSE06-D3(BJ)": 3.84, "rev-vdW-DF2": 3.73, "RPBE": 2.96}, "agreement": "The slab's 3 methods with dispersion agree on the sign, and span 0.28 eV, or 8% of r²SCAN+rVV10's value. RPBE, without dispersion, has the same sign as r²SCAN+rVV10."}], "states": {"about": "All of these are r²SCAN+rVV10's, unless a key names another method. An atom's number is its place in the cell, and a bonded neighbour is any atom within about 1.3 times the sum of the covalent radii, which at a saddle can be a mere contact. Atoms' moments are Hirshfeld's. A slab's gap and edges are those of the whole thin slab at its k-points, surface states and underside included, so they aren't the material's own. Those points omit Γ, so they can overstate even the slab's gap, and serve only to compare states. Where a molecule has no bound empty level, its LUMO is a state of its box. The dipole is the whole cell's, and is positive where its positive end is on top.", "each": [{"state": "the surface before", "formula": "In₄₈C₂H₃₁N₅₁", "forms_relaxed_by_dft": 2, "bonded_neighbours_Å": {"N6": "C126 1.49, In17 2.17, In16 2.19, In20 2.19", "C126": "H132 1.10, H131 1.10, N6 1.49, C127 1.52"}, "bader_charges_e": {"N6": -1.34, "C126": 0.35}, "gap_eV": {"r²SCAN+rVV10": 1.38, "HSE06-D3(BJ)": 2.0}, "band_edges_from_the_vacuum_eV": {"r²SCAN+rVV10": {"highest_filled": -4.43, "lowest_empty": -3.06}, "HSE06-D3(BJ)": {"highest_filled": -4.84, "lowest_empty": -2.83}}, "dipole_e_Å": 0.2, "positions_Å": "N6 4.11 3.56 17.77; In16 5.05 1.72 17.05; In17 2.07 3.54 17.03; In20 5.07 5.37 16.99; C126 4.23 3.68 19.25; C127 3.38 2.71 20.05; H131 5.29 3.54 19.53; H132 3.98 4.71 19.55"}, {"state": "the surface after", "formula": "In₄₈N₅₁H₂₆", "forms_relaxed_by_dft": 2, "bonded_neighbours_Å": {"N6": "In17 2.13, In16 2.14, In20 2.14"}, "bader_charges_e": {"N6": -1.16}, "moments_muB": {"cell": 1.0, "N6": 0.77}, "gap_eV": {"r²SCAN+rVV10": 0.72, "HSE06-D3(BJ)": 1.53}, "band_edges_from_the_vacuum_eV": {"r²SCAN+rVV10": {"highest_filled": -4.56, "lowest_empty": -3.83}, "HSE06-D3(BJ)": {"highest_filled": -4.92, "lowest_empty": -3.39}}, "dipole_e_Å": 0.11, "positions_Å": "N6 4.10 3.54 17.44; In16 5.08 1.67 17.05; In17 2.02 3.54 16.98; In20 5.08 5.40 17.05"}, {"state": "C₂H₅ in the gas", "formula": "C₂H₅", "bonded_neighbours_Å": {"C1": "H6 1.08, H7 1.08, C2 1.48"}, "bader_charges_e": {"C1": -0.07}, "moments_muB": {"molecule": 1.0, "C1": 0.74}, "homo_lumo_gap_eV": {"r²SCAN+rVV10": 3.42, "HSE06-D3(BJ)": 4.01}}]}, "run_times": ["relaxations with the learned potential PET-MAD and D3(BJ), 2 runs (125 to 132 atoms): 38 to 95 s each on 8 vCPUs (AMD EPYC).", "r²SCAN+rVV10 relaxation in our DFT code, with the learned potential PET-MAD choosing the steps, 4 runs (125 to 132 atoms): 100 to 1,165 s each on 16 vCPUs (AMD EPYC, Intel Xeon).", "r²SCAN+rVV10 single point in our DFT code, with a search for lower electronic states, 4 runs (125 to 132 atoms): 209 to 275 s each on 16 vCPUs (AMD EPYC, Intel Xeon).", "rev-vdW-DF2 single point in our DFT code, with a search for lower electronic states, 2 runs (125 to 132 atoms): 194 to 407 s each on 16 vCPUs (AMD EPYC 9755).", "RPBE single point in our DFT code, with a search for lower electronic states, 2 runs (125 to 132 atoms): 313 to 349 s each on 16 vCPUs (Intel Xeon).", "HSE06-D3(BJ) single point in our DFT code, with a search for lower electronic states, 2 runs (125 to 132 atoms): 28 to 32 s each on one H100.", "ωB97M-V single point in our DFT code, with a search for lower electronic states (132 atoms): 93 s on one H100.", "r²SCAN+rVV10 relaxation of a molecule in our DFT code, with the learned potential PET-MAD choosing the steps (7 atoms): 41 s on 8 vCPUs (AMD EPYC).", "r²SCAN+rVV10 single point of a molecule in our DFT code, with a search for lower electronic states (7 atoms): 25 s on 8 vCPUs (AMD EPYC).", "rev-vdW-DF2 single point of a molecule in our DFT code, with a search for lower electronic states (7 atoms): 16 s on 8 vCPUs (AMD EPYC).", "RPBE single point of a molecule in our DFT code, with a search for lower electronic states (7 atoms): 10 s on 8 vCPUs (AMD EPYC).", "HSE06-D3(BJ) single point of a molecule in our DFT code, with a search for lower electronic states (7 atoms): 13 s on 8 vCPUs (AMD EPYC).", "ωB97M-V single point of a molecule in our DFT code, with a search for lower electronic states (7 atoms): 29 s on 8 vCPUs (AMD EPYC)."]}